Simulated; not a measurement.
{"material": "amorphous In₄₄Zn₂₉Ga₂₇ oxide", "family": "amorphous oxide semiconductors", "design": {"base": "In", "second": "Ga", "second_percent": 27, "third": "Zn", "third_percent": 29, "fourth": null, "fourth_percent": 0}, "nominal_atomic_percent": {"Ga": 11.46, "In": 18.68, "O": 57.54, "Zn": 12.31}, "method": "One cell of this glass, which learned potentials quenched from the melt and DFT then relaxed. One cell's values scatter about the glass's. Springs kept the hot anions from pairing. So fast a quench leaves more disorder than a real glass has, and the composition may really crystallise or unmix. VASP then calculated the cells in r²SCAN+rVV10 at one k-point, without spin. A cell counts as relaxed if no force is over 0.15 eV/Å. A learned potential proposes how the ions follow a strain or a field, and directions in which it slides are pinned. That can leave one cell's modulus a fifth too high. The moduli are Voigt's averages, an upper bound. Neighbours are counted within 1.32 times the cation's usual distance to its three nearest anions, and their means are over the cations. The mean bond length averages each kind of bond's median. The formation energy is from the elements' crystals and molecules, whose runs had their own cutoff and k-meshes, with no correction. The electrons' responses are plain r²SCAN's. ε∞ is from our DFT code, by perturbation theory on a 3×3×3 mesh, with the cells as VASP had relaxed them. The ions' part of κ is VASP's, with Born charges from a finite field at one k-point. The spectrum is VASP's, of independent electrons on a 3×3×3 mesh, with the empty bands raised by HSE06's shift. Tauc's line is fitted where α is 30,000 to 200,000 per cm, and no gap is given where it ends well below the cells' lowest transitions. The index is at 633 nm, from our DFT code's ε∞, with that spectrum's dispersion.", "check_against_measurements": {"summary": "Against measurements on dense films and bulk glasses of oxides and oxynitrides, this method's mean error, and its root-mean-square error in a change, were: density 1% low and 5% (45 cases); Young's modulus 18% low and 21% (29 cases); index 1% high and 3% (34 cases); dielectric constant κ 3% low and 37% (76 cases); Tauc gap 13% low and 23% (31 cases, and 1 with no value). Over amorphous materials of all sorts, they were 1% high and 2% for 50 bond lengths, and 1% high and 13% for 53 coordination numbers. No formation energy or thermal conductivity was compared. Those cases had ε∞ from VASP's finite field at one k-point, so the index and κ with our DFT code's ε∞ haven't been compared with measurements.", "properties": {"density": {"bar": "met", "least_change_taken_as_resolved": "12%"}, "Young's modulus": {"bar": "missed, with an error in a change of 21% (23% among films), against a bar of 11% and 64% for predicting no change", "least_change_taken_as_resolved": "26%"}, "refractive index": {"bar": "missed, with an error in a change of 4.1% among films, against a bar of 3.5% and 19% for predicting no change", "least_change_taken_as_resolved": "7%"}, "dielectric constant κ": {"bar": "missed, with an error in a change of 37% (45% among films), against a bar of 15% and 90% for predicting no change", "least_change_taken_as_resolved": "57%"}, "mean bond length": {"bar": "missed, with an error in a change of 2.7% among films, against a bar of 2% and 22% for predicting no change", "least_change_taken_as_resolved": "4%"}, "mean coordination number": {"bar": "missed, with an error in a change of 13% (15% among films), against a bar of 10% and 69% for predicting no change", "least_change_taken_as_resolved": "17%"}}}, "atoms_in_the_cell": {"Ga": 11, "In": 19, "O": 57, "Zn": 12}, "density_g_per_cm3": 6.113, "youngs_modulus_gpa": 102.717, "mean_coordination": 4.929, "mean_bond_length_angstrom": 2.059, "formation_energy_ev_per_atom": -1.781, "static_dielectric_constant": 14.49, "refractive_index": 2.107, "bulk_modulus_gpa": 101.733, "shear_modulus_gpa": 38.566, "electronic_dielectric_constant": 4.194, "hse06_gap_between_levels_at_gamma_ev": 2.276, "failures": [], "structure_from_the_learned_potential": {"cubic_cell_side_angstrom": 10.832, "positions_angstrom": {"Ga": [[7.398, 8.168, 5.95], [4.262, 9.245, 5.015], [8.662, 2.941, 9.011], [2.718, 4.413, 7.154], [4.924, 5.429, 5.162], [0.339, 9.807, 1.188], [5.356, 4.512, 2.266], [0.854, 0.981, 4.012], [6.691, 7.072, 3.209], [1.703, 8.224, 6.806], [8.809, 0.061, 4.361]], "In": [[0.439, 6.381, 1.88], [3.346, 0.22, 2.397], [10.141, 5.843, 6.863], [10.627, 2.758, 6.795], [8.103, 4.485, 1.06], [0.396, 4.922, 9.928], [2.054, 3.277, 2.124], [0.329, 10.806, 9.182], [7.507, 3.531, 5.01], [5.327, 2.344, 8.009], [8.09, 10.722, 10.059], [6.829, 5.54, 8.063], [2.578, 0.768, 7.009], [9.038, 7.672, 9.265], [6.369, 7.605, 0.06], [5.198, 1.874, 0.501], [3.767, 5.255, 10.262], [4.568, 1.995, 4.714], [3.666, 7.361, 2.24]], "O": [[1.362, 10.429, 2.631], [9.416, 4.221, 5.678], [2.643, 1.874, 3.611], [1.741, 6.273, 0.193], [9.898, 4.231, 8.44], [5.51, 8.309, 6.079], [0.022, 6.823, 8.753], [6.581, 8.49, 2.017], [7.619, 6.156, 9.925], [8.329, 4.052, 3.135], [4.349, 7.144, 0.338], [5.971, 8.544, 9.037], [10.435, 8.366, 2.107], [6.265, 2.103, 6.015], [8.268, 7.075, 7.264], [4.021, 0.682, 8.556], [2.783, 7.814, 8.181], [6.842, 0.696, 8.542], [6.611, 5.874, 1.803], [5.23, 3.918, 4.021], [1.321, 9.446, 10.526], [6.527, 5.25, 5.975], [10.568, 10.264, 4.638], [4.969, 6.627, 3.74], [3.631, 4.694, 1.62], [1.058, 1.525, 5.748], [0.885, 4.763, 3.255], [8.807, 1.668, 5.217], [0.432, 7.276, 5.791], [2.543, 8.732, 5.275], [8.21, 10.591, 2.719], [1.859, 7.218, 3.177], [1.05, 9.914, 7.339], [6.285, 3.421, 1.165], [2.271, 4.51, 8.94], [6.175, 0.057, 0.255], [0.987, 3.216, 0.303], [8.276, 8.759, 0.043], [0.006, 2.156, 2.847], [9.424, 9.685, 8.589], [7.062, 3.519, 8.387], [7.985, 7.551, 4.326], [4.403, 3.148, 9.817], [4.028, 0.16, 5.557], [1.027, 4.51, 6.403], [1.325, 1.668, 8.542], [3.296, 5.668, 5.874], [4.212, 9.273, 3.102], [10.087, 0.245, 0.269], [3.123, 1.555, 0.822], [9.859, 5.526, 0.671], [3.655, 2.862, 6.693], [4.819, 5.774, 8.464], [8.743, 2.724, 10.817], [8.173, 9.9, 5.933], [5.231, 1.114, 2.78], [9.394, 1.535, 8.032]], "Zn": [[4.663, 7.652, 7.901], [10.292, 2.087, 0.965], [6.32, 10.446, 2.243], [1.626, 5.839, 4.79], [0.944, 8.783, 4.012], [10.052, 9.888, 6.636], [8.578, 8.811, 2.034], [5.314, 10.281, 9.066], [2.507, 2.402, 9.877], [10.1, 3.791, 3.769], [7.757, 0.921, 6.832], [1.713, 7.73, 9.753]]}}, "structure_relaxed_by_dft": {"cubic_cell_side_angstrom": 10.806, "positions_angstrom": {"Ga": [[7.394, 8.16, 5.948], [4.252, 9.204, 4.971], [8.646, 2.914, 8.98], [2.705, 4.39, 7.138], [4.904, 5.443, 5.173], [0.319, 9.784, 1.202], [5.335, 4.51, 2.268], [0.872, 0.966, 3.999], [6.65, 7.075, 3.231], [1.704, 8.188, 6.805], [8.808, 0.097, 4.358]], "In": [[0.429, 6.359, 1.885], [3.338, 0.216, 2.371], [10.113, 5.831, 6.846], [10.571, 2.741, 6.725], [8.06, 4.493, 1.023], [0.396, 4.917, 9.9], [2.042, 3.269, 2.111], [0.317, 10.8, 9.158], [7.477, 3.532, 4.986], [5.32, 2.33, 7.981], [8.076, 10.697, 10.07], [6.831, 5.526, 8.046], [2.578, 0.737, 6.99], [9.021, 7.654, 9.257], [6.367, 7.601, 0.076], [5.19, 1.864, 0.483], [3.777, 5.239, 10.224], [4.552, 1.994, 4.698], [3.624, 7.318, 2.204]], "O": [[1.361, 10.391, 2.636], [9.372, 4.252, 5.642], [2.649, 1.873, 3.594], [1.745, 6.268, 0.219], [9.869, 4.219, 8.409], [5.502, 8.27, 6.048], [0.032, 6.807, 8.734], [6.558, 8.491, 2.038], [7.6, 6.118, 9.923], [8.284, 3.999, 3.092], [4.35, 7.127, 0.314], [6.004, 8.497, 8.993], [10.404, 8.336, 2.132], [6.263, 2.084, 5.982], [8.261, 7.072, 7.26], [4.036, 0.652, 8.51], [2.793, 7.762, 8.175], [6.842, 0.722, 8.562], [6.59, 5.881, 1.814], [5.212, 3.92, 4.027], [1.312, 9.437, 10.509], [6.527, 5.266, 5.955], [10.546, 10.226, 4.653], [4.921, 6.629, 3.737], [3.607, 4.697, 1.615], [1.076, 1.516, 5.733], [0.881, 4.739, 3.242], [8.836, 1.708, 5.227], [0.411, 7.273, 5.773], [2.534, 8.711, 5.271], [8.208, 10.602, 2.708], [1.848, 7.185, 3.181], [1.062, 9.886, 7.344], [6.243, 3.446, 1.114], [2.262, 4.508, 8.925], [6.141, 0.029, 0.253], [0.966, 3.211, 0.299], [8.274, 8.731, 0.073], [0.007, 2.142, 2.842], [9.397, 9.654, 8.571], [7.058, 3.505, 8.322], [7.991, 7.556, 4.309], [4.396, 3.134, 9.776], [4.03, 0.151, 5.524], [1.013, 4.49, 6.376], [1.336, 1.667, 8.511], [3.272, 5.679, 5.883], [4.177, 9.235, 3.058], [10.048, 0.251, 0.275], [3.108, 1.555, 0.81], [9.831, 5.512, 0.669], [3.659, 2.849, 6.665], [4.817, 5.732, 8.424], [8.688, 2.697, 10.792], [8.13, 9.911, 5.917], [5.222, 1.131, 2.762], [9.402, 1.502, 8.014]], "Zn": [[4.666, 7.617, 7.858], [10.238, 2.091, 0.979], [6.308, 10.434, 2.255], [1.622, 5.81, 4.771], [0.918, 8.733, 4.026], [10.028, 9.845, 6.629], [8.55, 8.782, 2.088], [5.331, 10.234, 9.04], [2.489, 2.403, 9.854], [10.06, 3.781, 3.747], [7.737, 0.914, 6.832], [1.719, 7.723, 9.745]]}}, "run_times": ["r²SCAN response to a field in our DFT code, 4 runs (99 to 101 atoms): 27 to 31 s each on one H100."]}